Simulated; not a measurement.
{"property": "XPS core-level shifts at a defect", "host": "silicon", "formula": "Si", "space_group": "Fd-3m", "defect": "Se on a site of Si next to an interstitial Ni", "symbol": "Se_Si–Ni_i(+2)", "charge": 2, "series": ["Core-level shifts of Ni in silicon", "Core-level shifts of Se in silicon", "Core-level shifts of the host's atoms around a guest on a site of Si next to an interstitial Ni in silicon"], "method": "Every value is calculated by DFT, and not measured, in the plane-wave PAW program VASP 6.6.1. The cell has 216 sites, on a lattice from r²SCAN in our DFT code, with one mean-value k-point, a cutoff of 320 eV, a finer grid for the density than usual and the PAW files Ni, Se_GW and Si_GW. The start is the lowest state of this charge in an earlier search of many sites, shapes and spins, in r²SCAN and HSE06. Its relaxation is in the meta-GGA r²SCAN, as a closed shell. That state's bonds, charges and core levels are used to choose at most three atoms, within 5.5 Å of the defect. On that structure, r²SCAN, the screened hybrid HSE06 and the GGA PBEsol give each one's binding energy as the difference of two total energies (ΔSCF), without and with a whole core hole. Its electron leaves the cell, the valence electrons relax, and the atoms and the other core electrons are held. The hole has no spin, and there is no spin–orbit coupling. Such an energy holds a constant of the PAW file, so only its shift is given, from a reference in the same supercell. Our own code aligns each cell with the perfect one by its far atoms' core levels, and takes out the potential of a charged defect's images, as Kumagai and Oba's point charges (Phys. Rev. B 89, 195205) in the crystal's calculated static permittivity. The warm-ups start from neutral atoms' density, which in a charged cell draws a harmless warning from VASP's mixer (BRMIX).", "definitions": "A positive shift is to a higher binding energy. It's that between two peaks of one sample, with one Fermi level, in the limit of few defects. A defect that moves the Fermi level also moves all the peaks together, which isn't counted. A charged defect's own potential is counted, with no screening by free carriers or by a nearby defect of the other sign. The initial-state part is from the Kohn–Sham core level in the ground state, and the screening part is the rest, which is negative where the electrons screen the hole better than at the reference. The final state is the one that an SCF with a closed shell reached, and there are no satellites, widths or intensities. Few atoms lie beside a dilute defect, so a shift doesn't show that its peak could be seen. A small v is a vacancy.", "lab_check": "This method missed its lab check, whose mark was a mean miss of 25%. On 36 shifts of a host's atom with one or two known bonds changed, r²SCAN's mean miss was 0.63 eV, or 56% of the measured shifts' mean size (59% in HSE06 and 52% in PBEsol). Of the 34 that were measured at 0.3 eV or more, it gave 33 the right sign and 1 almost no shift, but it gave the smaller shift of Si–H in silicon the wrong sign. All are lines of O, C, Si, Ge or As, so no metal's line was checked, and none was measured at a lone defect in a bulk crystal. They are of the same bond at a surface, at an interface or in a film, where its strain, screening and charge differ. Our shift was too large in 13 of the 14 where our defect was charged (mostly O–H), and too small in 15 of the 22 where it was neutral. On 6 shifts between two forms of a guest, mostly in heavily doped or implanted samples, r²SCAN's mean miss was 2.55 eV (89%), with every sign right. Most of that miss is from two shifts in SiO₂ between forms of opposite charge, which it made about 2.5 times too large.", "known_error": "In our tests in r²SCAN, a cell about twice as large moved 35 shifts at 16 charged defects by a mean 0.02 eV (1.5% of their mean size) and at most 0.08, and 12 shifts at 6 neutral ones by a mean 0.04 eV (6%) and at most 0.15, at a deep defect in silicon. A cutoff of 600 eV with harder PAW files for the light elements moved 20 shifts by a mean 0.01 eV (0.7%). Like atoms' core levels in the perfect cells differ by up to 0.04 eV, and mostly by under 0.01, so a shift of under 0.1 eV means little. Searching 61 defects again, with three times the random moves, found a lower state at 7 of their 183 stable charges (4%).", "notes": ["With one k-point, atoms that should be alike beside a deep defect in silicon can differ in their places and shifts, and the most shifted of them is the one given. ", "In our tests on a few gas molecules, the frozen core of this PAW file for Si made Si 2p shifts about 10% larger than all-electron ΔSCF's in PySCF with bonds to F or Cl, and about 20% with bonds to O."], "lines": [{"line": "Ni 2p", "atom": "Ni1", "which": "the defect's own Ni", "neighbours_in_r²SCAN": "5 Si at 2.31 to 2.42 Å and 1 Se at 2.33 Å", "against": "the line of Ni_i(0) in the same crystal", "note": "With the hole the lowest empty level lies only 0.14 eV in PBEsol above the highest filled one, at this k-point. So some charge may have fallen towards that hole, or another final state may lie close by, and this shift is less sure.", "shift_eV": {"r²SCAN": 0.82, "HSE06": 0.85, "PBEsol": 0.74}, "agreement_between_methods": "The three methods agree on the sign. They span 0.11 eV, or 14% of their mean size.", "parts_in_r²SCAN_eV": {"initial_state": 0.9, "screening": -0.08}, "alignment_and_images_included_in_r²SCAN_eV": 0.42, "reference_sites_in_r²SCAN": [{"neighbours": "6 Si at 2.29 to 2.35 Å"}]}, {"line": "Se 3d", "atom": "Se2", "which": "the defect's own Se", "neighbours_in_r²SCAN": "1 Ni at 2.33 Å and 4 Si at 2.45 to 2.68 Å", "against": "the line of Se_Si(0) in the same crystal", "note": "With the hole the lowest empty level lies only 0.14 eV in r²SCAN above the highest filled one, at this k-point. So some charge may have fallen towards that hole, or another final state may lie close by, and this shift is less sure. With the hole in the reference the far atoms feel only part of the charge that they do of a hole in the perfect crystal (65% in r²SCAN and 73% in HSE06). So some charge may have fallen towards that hole, or another final state may lie close by, and this shift is less sure.", "shift_eV": {"r²SCAN": 1.05, "HSE06": 1.13}, "no_value": {"PBEsol": "With the core hole, a level was partly filled."}, "agreement_between_methods": "The two methods agree on the sign. They span 0.08 eV, or 7% of their mean size.", "parts_in_r²SCAN_eV": {"initial_state": 0.99, "screening": 0.06}, "alignment_and_images_included_in_r²SCAN_eV": 0.44, "reference_sites_in_r²SCAN": [{"neighbours": "4 Si at 2.51 to 2.56 Å"}]}, {"line": "Si 2p", "atom": "Si9", "which": "the Si whose bonds the defect changes most, or one of several such, which is on or near a site of its own, 2.5 Å from the nearest part of the defect", "neighbours_in_r²SCAN": "3 Si at 2.35 Å and 1 Se at 2.49 Å", "against": "the line of Si in the perfect crystal", "note": "With the hole the lowest empty level lies only 0.04 eV in r²SCAN above the highest filled one, at this k-point, and the far atoms feel only part of the charge that they do of a hole in the perfect crystal (72% in HSE06). So some charge may have fallen towards that hole, or another final state may lie close by, and this shift is less sure.", "shift_eV": {"r²SCAN": 1.31, "HSE06": 1.44}, "no_value": {"PBEsol": "With the core hole, the far atoms feel about half of the usual charge or less, by a rough test of ours. So unless a filled defect level is only polarised, the valence band may have given the defect much of an electron, leaving a hole spread over the cell, whose energy this cell can't give."}, "agreement_between_methods": "The two methods agree on the sign. They span 0.13 eV, or 9% of their mean size.", "parts_in_r²SCAN_eV": {"initial_state": 1.43, "screening": -0.12}, "alignment_and_images_included_in_r²SCAN_eV": 0.44, "reference_sites_in_r²SCAN": [{"neighbours": "4 Si at 2.36 Å"}]}], "structure_in_r²SCAN": {"shape": "One Ni lies between the sites, with 5 Si at 2.31 to 2.42 Å and 1 Se at 2.33 Å. One Se lies on a 4-fold site of Si, with 1 Ni at 2.33 Å and 4 Si at 2.45 to 2.68 Å. Those two atoms are 2.33 Å apart.", "largest_force_eV_per_Å": 0.02, "triplet_above_the_closed_shell_at_this_structure_and_k_point_eV": 0.62, "nearest_and_most_shifted_atoms": {"columns": "atom, x, y and z (Å from the defect's middle), and initial-state shift (eV; Ni 2p, Se 3d and Si 2p) from its own site in the perfect crystal, or for one of the defect's own atoms from its reference", "rows": ["Ni1 0.245 1.112 -0.245 +0.90", "Se2 -0.245 -1.111 0.245 +0.99", "Si3 1.237 0.529 1.753 +1.29", "Si4 -1.753 0.529 -1.237 +1.29", "Si5 1.106 3.181 -1.105 +0.70", "Si6 2.529 1.785 0.214 +0.72", "Si7 -0.213 1.785 -2.528 +0.72", "Si8 1.204 -2.449 -1.204 +1.37", "Si9 -1.733 -2.440 1.734 +1.43", "Si10 -1.613 3.141 1.614 +0.55", "Si11 -0.280 1.797 3.019 +0.61", "Si12 -3.018 1.797 0.280 +0.61", "Si13 -0.262 4.520 0.262 +0.47", "Si14 2.478 -0.932 -2.478 +0.63", "Si15 -0.277 -3.724 -2.498 +0.57", "Si16 2.498 -3.724 0.278 +0.57", "Si17 2.495 -1.007 2.990 +0.65"]}, "references": {"Ni_i(0)": "One Ni lies between the sites, with 6 Si at 2.29 to 2.35 Å.", "Se_Si(0)": "One Se lies on a 4-fold site of Si, with 4 Si at 2.51 to 2.56 Å."}, "primitive_cell_Å": ["0.0000 2.7221 -2.7221", "-2.7221 -2.7221 0.0000", "0.0000 2.7221 2.7221"], "supercell_matrix": [[-3, -6, -3], [-3, 0, 3], [-3, 0, -3]], "nearest_image_Å": 16.3}, "run_times": ["r²SCAN relaxation in VASP, with core levels and a triplet's single point, 3 runs (216 to 217 atoms): 811 to 2,159 s each on 16 vCPUs (AMD EPYC, Intel Xeon).", "r²SCAN relaxation of the perfect cell in VASP, with core levels (216 atoms): 389 s on 16 vCPUs (AMD EPYC).", "r²SCAN single point in VASP, and its Bader charges in critic2 (216 atoms): 1,097 s on 16 vCPUs (AMD EPYC).", "r²SCAN single points without a core hole and with each, in VASP, from a semilocal warm-up, 4 runs (216 to 217 atoms): 558 to 2,693 s each on 16 vCPUs (AMD EPYC, Intel Xeon).", "HSE06 single point without a core hole, in VASP, from a semilocal warm-up, 4 runs (216 to 217 atoms): 1,263 to 2,989 s each on 16 vCPUs (AMD EPYC).", "HSE06 single point with a core hole, in VASP, from a semilocal warm-up, 6 runs (216 to 217 atoms): 937 to 2,753 s each on 16 vCPUs (AMD EPYC, Intel Xeon).", "PBEsol single points without a core hole and with each, in VASP, from a semilocal warm-up, 4 runs (216 to 217 atoms): 463 to 1,347 s each on 16 vCPUs (AMD EPYC).", "PBEsol single point without a core hole, in VASP, from a semilocal warm-up (216 atoms): 176 s on 16 vCPUs (AMD EPYC)."]}